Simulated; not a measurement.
{"formula": "KYbW2O8", "space_group": "C2/c", "property": "relaxed structure and ground state", "method": {"name": "LAK", "program": "VASP 6.6.1", "in_general": "The crystal is relaxed with density functional theory in VASP, a plane-wave PAW code, using LAK, a meta-GGA functional, with spin. DFT starts from a learned potential's guess (PET-MAD or PET-OMat) where that lies near the starting structure, and from the starting structure too where the guess goes far. A few collinear magnetic orders are tried wherever a moment survives, and the relaxation keeps the starting symmetry unless such an order lowers it. All this is at 0 K, for perfectly ordered crystals, without zero-point energy, spin–orbit coupling, a Hubbard U or long-range dispersion forces. VASP gives the energies, forces and stresses, and our own optimiser moves the atoms and the cell, with the stress corrected for the finite cutoff."}, "notes": ["Yb's 4f electrons are in the valence. Functionals often place such levels poorly, and we haven't tested LAK on them."], "caution": "Some of these results are doubtful; see the notes after them.", "values": {"volume_Å3_per_atom": 13.16, "density_g_per_cm3": 7.45, "formation_energy_eV_per_atom": -2.762, "band_gap_eV": 1.23, "least_direct_gap_eV": 1.23, "magnetic_order": "ferromagnetic", "net_spin_moment_μB_per_formula_unit": 1.0, "largest_atomic_spin_moment_μB": 0.98}, "structure": {"cell": {"a": 10.724, "b": 10.284, "c": 7.598, "beta": 131.11}, "sites": [["K", "4e", 0, 0.201, 0.25], ["Yb", "4e", 0, 0.7731, 0.25], ["W", "8f", 0.198, 0.5022, 0.7381], ["O", "8f", 0.0231, 0.3915, 0.9667], ["O", "8f", 0.1253, 0.0831, 0.6881], ["O", "8f", 0.1924, 0.4207, 0.4428], ["O", "8f", 0.2222, 0.1566, 0.1222]], "relaxed_in": "LAK", "starting_structure": "a calculated one from the Materials Project", "before_relaxation": {"space_group": "C2/c", "cell": {"a": 11.215, "b": 10.847, "c": 7.488, "beta": 131.01}, "sites": [["K", "4e", 0, 0.2136, 0.25], ["Yb", "4e", 0, 0.7749, 0.25], ["W", "8f", 0.1947, 0.4967, 0.7015], ["O", "8f", 0.01, 0.3902, 0.961], ["O", "8f", 0.1493, 0.1068, 0.7021], ["O", "8f", 0.1848, 0.4412, 0.4371], ["O", "8f", 0.1944, 0.1422, 0.1247]]}}, "notes_on_the_results": {"notes": ["Relaxed KYbW₂O₈: space group C2/c, 24 atoms in the primitive cell, 13.16 Å³ per atom, 7.45 g/cm³", "Neighbours: K has 12 O at 2.74 to 3.38 Å [2 more O at 3.88 Å]. Yb has 8 O (6 at 2.25 to 2.31 and 2 at 2.73 Å). W has 6 O at 1.78 to 2.36 Å [WO₆ octahedron, uneven bonds, angles 72 to 104°]. O1 has 2 W at 1.97 and 2.12 Å, 1 Yb at 2.26 Å and 1 K at 3.04 Å. O2 has 1 W at 1.79 Å, 1 Yb at 2.25 Å and 2 K at 2.91 and 3.38 Å. O3 has 2 W at 1.78 and 2.36 Å (133° apart) and 2 K at 2.74 and 2.79 Å. O4 has 1 W at 1.83 Å, 2 Yb at 2.31 and 2.73 Å and 1 K at 3.14 Å. The shortest W–W distance is 3.31 Å, Yb–W 3.58 Å, K–W 3.64 Å and K–Yb 3.81 Å.", "DFT ends in this structure both from the starting structure and from a learned potential's guess.", "Formation energy: −2.762 eV per atom, from bcc K (space group Im-3m), fcc Yb (space group Fm-3m), bcc W (space group Im-3m) and O₂ molecules.", "Magnetism: undecided, since the lowest states are too close to rank with confidence. One has opposed spins and no net moment, and the results here are for another, which is ferromagnetic, with a net moment of 1.00 μB per formula unit (μ₀M = 0.074 T). The moments within atomic spheres, whose radii are about 0.4 of each atom's shortest bond and so grow with it, are Yb 0.98 μB.", "This is the lowest state found from five collinear starts. On the structure relaxed from parallel spins, rougher runs with fewer k-points give the states these energies in meV per Yb, by the share of Yb–Yb pairs that are opposed: all at 4.08 Å and none at 6.02 Å, −0.9; none at 4.08 Å and all at 6.02 Å, −0.3; parallel, 0; all at 4.08 Å and all at 6.02 Å, 0.0. The differences below zero are too small for those runs to tell, and weren't followed up. The gap depends on the order: in LAK and on the same k-points, the other state, with opposed spins and no net moment, has a gap that is 0.07 eV wider. The list leaves out the state without moments, which lies at +892.", "Band gap (LAK): 1.23 eV, direct, at a point near k = (0.21, 0.01, −0.19). Both edges belong to the minority spin. The conduction bands are as low at the zone-boundary point k = (0, 1, 0), to within 0.01 eV. Here k is in the reciprocal axes of the conventional cell."]}, "run_times": {"this_calculation": ["The learned potential PET-MAD, first guess at the structure, which DFT may not use (24 atoms): 14 s on 4 vCPUs (AMD EPYC).", "VASP, LAK single point, 5 runs (24 atoms, 16 k-points, light settings): from 18 min to 5.3 h (spin-polarised) on 4 vCPUs, summing to 16 h.", "VASP, LAK single point, 4 runs (spin-polarised): from 64 min to 2.8 h (both of those: 48 atoms, 8 k-points, light settings) on 16 vCPUs, summing to 8.2 h.", "The learned potential PET-OMat, finite-difference Hessian to precondition DFT's relaxation, 4 runs: from 11 s to 17 s (both of those: 24 atoms) on 4 vCPUs, summing to 58 s.", "VASP, LAK relaxation, with its SCF unconverged, 2 runs (spin-polarised): 86 min (24 atoms, 32 k-points) and 5.5 h (48 atoms, 8 k-points) on 16 vCPUs (AMD EPYC).", "VASP, LAK relaxation, with its SCF unconverged, 2 runs (24 atoms, 4×4×4 k-mesh, spin-polarised): 52 to 65 min each on 32 vCPUs.", "VASP, check of an input that wasn't run, unfinished, 3 runs: 2 to 3 s each on 16 vCPUs, summing to 7 s.", "VASP, check of an input that wasn't run, unfinished: 1 s on 32 vCPUs (AMD EPYC).", "VASP, LAK relaxation, 2 runs (24 atoms, spin-polarised): 1.7 h (32 k-points, 7 steps) and 2.3 h (16 k-points, 14 steps) on 16 vCPUs (Intel Xeon).", "VASP, LAK relaxation, unfinished (48 atoms, 8 k-points, spin-polarised): 6.0 h on 16 vCPUs (AMD EPYC).", "VASP, LAK single point, unfinished (48 atoms, 32 k-points, spin-polarised): 6.0 h on 16 vCPUs (AMD EPYC).", "VASP, LAK single point, with its SCF unconverged (24 atoms, 4×4×4 k-mesh, spin-polarised): 2.1 h on 16 vCPUs (AMD EPYC).", "VASP, LAK single point with band energies (24 atoms, 4×4×4 k-mesh, bands at 150 k-points, spin-polarised): 4.1 h on 16 vCPUs (AMD EPYC).", "Together these used 726 vCPU-hours."]}}